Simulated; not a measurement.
{"material": "ZrO2 with Ti on 6.25% of the cation sites, as a (001) film at +1% biaxial strain", "wanted": "its permittivity, stiffness and piezoelectric constants", "series": ["Fluorite oxides with 2 Ti on cation sites, in a cell of 32 formula units, as a (001) film at +1% strain: the host changes", "ZrO2 with 2 X on cation sites, in a cell of 32 formula units, as a (001) film at +1% strain: the element X changes", "ZrO2 with 2 Ti on cation sites, in a cell of 32 formula units, as a (001) film: the strain changes"], "method": "Plane-wave PAW DFT in our DFT code, at 0 K, in a neutral periodic cell of 32 formula units, Zr30Ti2O64, with a smooth cutoff centred at 570 eV (510 in HSE06). Structures were searched with the learned potential PET-MAD, and relaxed on the forces of r²SCAN+rVV10. The cations are in one fixed quasi-random arrangement. The search for the tetragonal phase leans against forms in which Hf and Zr lose their eighth bond, so such a form can lie lower. The film is a bulk cell with no surfaces, whose plane is held at this strain from the same composition's stress-free polar phase (positive is tensile). It can stretch and shear out of that plane. The other phases are clamped to that plane, each in the lowest of the orientations that fit it best. One that wasn't found may last in an orientation that fits less well. Values in r²SCAN, PBEsol and LDA are each relaxed again in that functional, on its own lattice. Gaps are between the last filled and the first empty level on four k-points that include Γ, after a search for lower electronic states, and HSE06's are on the r²SCAN+rVV10 structures. Optical permittivities and Born charges are by perturbation theory, on k-points that our DFT code refines. The ions' harmonic response, the stiffness and the Berry phases are by finite differences on the k-point (¼, ¼, ¼).", "definitions": "Permittivities are relative and at fixed strain, stiffnesses are at fixed field, and piezoelectric constants are the proper ones. All are those of one domain, with no part from moving walls, hopping defects or a change of phase. Axes 1, 2 and 3 are x, y and z, which lie along or near each cell's a, b and c. In the polar phase a is the long axis, and c points along the polarisation as counted from the fluorite structure. The tetragonal phase has a cell like the fluorite's, and its fourfold axis is that of its largest shift, which is usually a. d33f is along the normal of the film, with the plane across it clamped. A mean is a third of the trace. Stiffnesses are the slopes of the stress in the strained state, and C13 is that of σ3. The effective polar frequency is that at which one vibration with all the Born charges' strength would give the ions' part of the permittivity. The shifts are means along axis 3, for a field or a strain along it, and linearity is tested only there. Coordinations are Hoppe's effective ones.", "known_errors": ["Mean errors of r²SCAN+rVV10 against measurements at room temperature, with marks that were set beforehand: monoclinic and polar fluorites' static permittivity, 17% on 4 values (mark 25%); bulk yttria-stabilised zirconia's static permittivity, 21% on 4 values (mark 20%) and 44% on 1 change with doping, which misses; doped tetragonal and cubic films' static permittivity, 41% on 6 values (mark 25%), which misses; yttria-stabilised zirconia's optical permittivity, 9% on 1 value (mark 10%).", "For HfO2 and its alloys alone, the sizes were off by these amounts: static permittivity −31 to +145% (8 values).", "For ZrO2 and its alloys alone, the sizes were off by these amounts: static permittivity −11 to +27% (6 values); optical permittivity +9% (1 value).", "Laboratories differ by up to about half on these permittivities. Stiffnesses, piezoelectric constants, strained films and uncompensated vacancies weren't checked against measurements.", "Against denser k-meshes, in one or two doped cells, the semilocal permittivities, stiffnesses and e33 moved by 0.2% at most, and the shears' e by under 2%, but the one k-point splits tetragonal HfO2's two equal principal values by up to 6%.", "In 16 polar cells VASP, along our DFT code's patterns of shifts, differed on average by 2.9% in the ions' part of ε33, 3.7% in e33 and 0.6% in C33.", "In 3 doped hafnias, the standard deviation between two or three quasi-random arrangements was 0 to 2% in the monoclinic phase's mean static permittivity, 1 to 5% in the polar one's, 18 to 39% in the tetragonal one's and 7 to 43% in e33.", "In 5 doped zirconias, the standard deviation between two or three quasi-random arrangements was 0 to 1% in the monoclinic phase's mean static permittivity, 1 to 10% in the polar one's, 2 to 7% in the tetragonal one's and 3 to 32% in e33."], "doubts": ["Some of these results are doubtful; see the notes after them."], "phases": {"polar orthorhombic (Pca2₁)": {"mean_static_permittivity": {"r²SCAN+rVV10": 28.4, "r²SCAN": 29.3, "PBEsol": 30.0, "LDA": 28.2}, "static_permittivity_normal_to_the_film": {"r²SCAN+rVV10": 31.0, "r²SCAN": 32.1, "PBEsol": 31.9, "LDA": 29.5}, "static_permittivity_11_22_33": {"r²SCAN+rVV10": [22.9, 31.2, 31.0], "r²SCAN": [23.0, 32.8, 32.1], "PBEsol": [24.6, 33.5, 31.9], "LDA": [23.5, 31.7, 29.5]}, "mean_optical_permittivity": {"r²SCAN+rVV10": 5.14, "r²SCAN": 5.11, "PBEsol": 5.62, "LDA": 5.63}, "e33_C_per_m2": {"r²SCAN+rVV10": -2.24, "r²SCAN": -1.95, "PBEsol": -2.15, "LDA": -2.49}, "e31_C_per_m2": {"r²SCAN+rVV10": -3.17, "r²SCAN": -3.29, "PBEsol": -3.05, "LDA": -2.72}, "e32_C_per_m2": {"r²SCAN+rVV10": -2.47, "r²SCAN": -2.3, "PBEsol": -2.39, "LDA": -2.39}, "e15_C_per_m2": {"r²SCAN+rVV10": -0.54, "r²SCAN": -0.59, "PBEsol": -0.56, "LDA": -0.52}, "e24_C_per_m2": {"r²SCAN+rVV10": 0.64, "r²SCAN": 0.69, "PBEsol": 0.66, "LDA": 0.63}, "d33f_pm_per_V": {"r²SCAN+rVV10": -6.46, "r²SCAN": -5.49, "PBEsol": -6.48, "LDA": -7.39}, "C11_C22_C33_GPa": {"r²SCAN+rVV10": [262, 359, 353], "r²SCAN": [240, 361, 361], "PBEsol": [258, 345, 340], "LDA": [304, 365, 344]}, "C23_C13_C12_GPa": {"r²SCAN+rVV10": [107, 67, 82], "r²SCAN": [113, 65, 77], "PBEsol": [104, 69, 82], "LDA": [108, 83, 104]}, "C44_C55_C66_GPa": {"r²SCAN+rVV10": [80, 67, 106], "r²SCAN": [79, 59, 98], "PBEsol": [75, 62, 101], "LDA": [81, 74, 115]}, "gap_eV": {"r²SCAN+rVV10": 3.45, "r²SCAN": 3.49, "PBEsol": 3.04, "LDA": 3.04, "HSE06": 4.71}, "lattice_constants_A": {"r²SCAN+rVV10": [5.317, 5.091, 5.044], "r²SCAN": [5.341, 5.103, 5.06], "PBEsol": [5.301, 5.08, 5.031], "LDA": [5.253, 5.045, 4.983]}, "what_explains_them_in_r²SCAN+rVV10": {"angles_deg": [90.4, 90.0, 90.0], "volume_per_cation_site_A3": 34.13, "density_g_per_cm3": 5.863, "by_element": {"Ti": {"coordination": 5.4, "bond_A": 1.983, "bader_charge_e": 2.35, "mean_born_charge_e": 5.33, "shift_against_O_pm_per_MV_per_cm": 1.37, "shift_against_O_pm_per_percent_of_strain": -2.19}, "Zr": {"coordination": 6.6, "bond_A": 2.147, "bader_charge_e": 2.69, "mean_born_charge_e": 5.39, "shift_against_O_pm_per_MV_per_cm": 1.04, "shift_against_O_pm_per_percent_of_strain": -1.46}, "O": {"coordination": 3.3, "bond_A": 2.134, "bader_charge_e": -1.34, "mean_born_charge_e": -2.69}}, "mean_stress_in_the_plane_GPa": 3.7, "anions'_mean_polar_shift_A": 0.258, "effective_polar_frequency_per_cm": 287, "ions'_part_of_the_permittivity_33": {"linear": 25.9, "between fields of ±1 MV/cm": 25.9}, "with_the_ions_clamped": {"e33_C_per_m2": 0.64, "C33_GPa": 420}, "ions'_part_of_e33_C_per_m2": {"linear": -2.88, "between strains of ±0.5%": -2.88}}}, "tetragonal (P4₂/nmc)": {"orientation": "It has its fourfold axis in the film's plane.", "mean_static_permittivity": {"r²SCAN+rVV10": 42.2, "LDA": 43.9}, "static_permittivity_normal_to_the_film": {"r²SCAN+rVV10": 58.0, "LDA": 56.5}, "static_permittivity's_principal_values": {"r²SCAN+rVV10": [18.2, 47.5, 60.8], "LDA": [19.5, 48.3, 63.8]}, "mean_optical_permittivity": {"r²SCAN+rVV10": 5.08, "LDA": 5.57}, "gap_eV": {"r²SCAN+rVV10": 3.92, "LDA": 3.5, "HSE06": 5.21}, "lattice_constants_A": {"r²SCAN+rVV10": [5.317, 5.091, 5.06], "LDA": [5.253, 5.045, 5.0]}, "share_of_Hf_and_Zr_with_eight_bonds_of_those_that_vacancies_allow": {"r²SCAN+rVV10": 0.67, "LDA": 0.8}, "no_value": {"r²SCAN": "It relaxed to a structure nearer to the monoclinic phase. It ended 0.09 Å rms from the pure monoclinic phase, with 0 atoms over 0.7 Å from its sites, and 14% of the way to the tetragonal phase.", "PBEsol": "It relaxed to a structure nearer to the monoclinic phase. It ended 0.07 Å rms from the pure monoclinic phase, with 0 atoms over 0.7 Å from its sites, and 9% of the way to the tetragonal phase."}, "what_explains_them_in_r²SCAN+rVV10": {"angles_deg": [90.9, 87.2, 90.0], "volume_per_cation_site_A3": 34.19, "density_g_per_cm3": 5.852, "by_element": {"Ti": {"coordination": 4.4, "bond_A": 1.898, "bader_charge_e": 2.34, "mean_born_charge_e": 5.17, "shift_against_O_pm_per_MV_per_cm": 2.07}, "Zr": {"coordination": 6.2, "bond_A": 2.135, "bader_charge_e": 2.69, "mean_born_charge_e": 5.41, "shift_against_O_pm_per_MV_per_cm": 2.31}, "O": {"coordination": 3.0, "bond_A": 2.118, "bader_charge_e": -1.34, "mean_born_charge_e": -2.7}}, "mean_stress_in_the_plane_GPa": 2.7, "anions'_mean_tetragonal_shift_along_a_b_c_A": [0.33, 0.0, 0.03], "effective_polar_frequency_per_cm": 227, "ions'_part_of_the_permittivity_33": {"linear": 52.8, "between fields of ±1 MV/cm": 53.8}}}, "monoclinic (P2₁/c)": {"orientation": "It has its long axis (when stress-free) along the film's normal and its twofold axis in the film's plane.", "mean_static_permittivity": {"r²SCAN+rVV10": 22.0, "r²SCAN": 22.6, "PBEsol": 22.8, "LDA": 21.4}, "static_permittivity_normal_to_the_film": {"r²SCAN+rVV10": 17.7, "r²SCAN": 18.3, "PBEsol": 18.3, "LDA": 17.1}, "static_permittivity's_principal_values": {"r²SCAN+rVV10": [17.2, 24.1, 24.8], "r²SCAN": [17.7, 24.9, 25.1], "PBEsol": [17.9, 24.8, 25.7], "LDA": [16.8, 23.0, 24.3]}, "mean_optical_permittivity": {"r²SCAN+rVV10": 5.03, "r²SCAN": 4.99, "PBEsol": 5.46, "LDA": 5.45}, "gap_eV": {"r²SCAN+rVV10": 3.46, "r²SCAN": 3.44, "PBEsol": 3.05, "LDA": 3.08, "HSE06": 4.7}, "lattice_constants_A": {"r²SCAN+rVV10": [5.317, 5.091, 5.216], "r²SCAN": [5.341, 5.103, 5.248], "PBEsol": [5.301, 5.08, 5.228], "LDA": [5.253, 5.045, 5.176]}, "what_explains_them_in_r²SCAN+rVV10": {"angles_deg": [99.0, 90.0, 90.0], "volume_per_cation_site_A3": 34.86, "density_g_per_cm3": 5.741, "by_element": {"Ti": {"coordination": 5.7, "bond_A": 2.018, "bader_charge_e": 2.34, "mean_born_charge_e": 5.13, "shift_against_O_pm_per_MV_per_cm": 0.72}, "Zr": {"coordination": 6.8, "bond_A": 2.148, "bader_charge_e": 2.68, "mean_born_charge_e": 5.31, "shift_against_O_pm_per_MV_per_cm": 0.49}, "O": {"coordination": 3.4, "bond_A": 2.14, "bader_charge_e": -1.33, "mean_born_charge_e": -2.65}}, "mean_stress_in_the_plane_GPa": 3.8, "effective_polar_frequency_per_cm": 330, "ions'_part_of_the_permittivity_33": {"linear": 12.9, "between fields of ±1 MV/cm": 12.9}}}}, "changes": {"from": "ZrO2 with Ti on 6.25% of the cation sites, as a (001) film at 0% biaxial strain", "the polar phase's static permittivity normal to the film": {"r²SCAN+rVV10": 0.4, "r²SCAN": 0.5, "PBEsol": 0.9, "LDA": 1.9, "methods_agree_on_the_sign": "yes"}, "the polar phase's e33, in C/m²": {"r²SCAN+rVV10": -0.07, "r²SCAN": -0.01, "PBEsol": -0.17, "LDA": -0.55, "methods_agree_on_the_sign": "too close to tell"}, "the polar phase's d33 with its plane clamped, in pm/V": {"r²SCAN+rVV10": -0.35, "r²SCAN": -0.05, "PBEsol": -0.76, "LDA": -2.1, "methods_agree_on_the_sign": "too close to tell"}, "the tetragonal phase's static permittivity normal to the film, with its fourfold axis in the film's plane": {"r²SCAN+rVV10": -11.1, "LDA": -5.3, "methods_agree_on_the_sign": "yes"}, "the monoclinic phase's static permittivity normal to the film, with its long axis (when stress-free) along the film's normal and its twofold axis in the film's plane": {"r²SCAN+rVV10": 0.5, "r²SCAN": 0.6, "PBEsol": 0.5, "LDA": 0.4, "methods_agree_on_the_sign": "yes"}}, "r²SCAN+rVV10_structure_of_the_polar_phase": {"cell_A": [[10.634, 0.0, 0.0], [0.0, 10.182, 0.0], [-0.004, -0.071, 10.088]], "fractional_positions": {"Ti": "0.9748 0.0011 0.9946; 0.7746 0.5022 0.7409", "Zr": "0.9844 0.9916 0.5000; 0.0138 0.7627 0.7552; 0.0165 0.7596 0.2471; 0.9811 0.4911 0.9966; 0.9887 0.4938 0.4992; 0.0118 0.2577 0.7474; 0.0144 0.2554 0.2497; 0.7635 0.9906 0.7505; 0.7671 0.9944 0.2459; 0.7375 0.7544 0.9981; 0.7355 0.7594 0.4986; 0.7671 0.4909 0.2524; 0.7324 0.2607 0.9971; 0.7372 0.2620 0.5060; 0.4875 0.9900 0.0003; 0.4859 0.9920 0.5012; 0.5117 0.7532 0.7477; 0.5166 0.7552 0.2503; 0.4835 0.4890 0.0032; 0.4856 0.4924 0.5024; 0.5134 0.2577 0.7517; 0.5177 0.2567 0.2539; 0.2637 0.9919 0.7541; 0.2669 0.9894 0.2512; 0.2352 0.7568 0.0027; 0.2338 0.7578 0.5022; 0.2624 0.4928 0.7512; 0.2644 0.4890 0.2505; 0.2350 0.2525 0.9983; 0.2364 0.2560 0.5002", "O": "0.8601 0.8568 0.8715; 0.8857 0.8571 0.6223; 0.8630 0.8574 0.3701; 0.8970 0.8661 0.1166; 0.9290 0.5926 0.8194; 0.8164 0.5909 0.5775; 0.9326 0.5928 0.3250; 0.8191 0.5935 0.0771; 0.8515 0.3668 0.8662; 0.8898 0.3616 0.6222; 0.8660 0.3558 0.3731; 0.8869 0.3537 0.1197; 0.9319 0.0922 0.8307; 0.8207 0.0956 0.5789; 0.9331 0.0914 0.3236; 0.8190 0.0902 0.0660; 0.6117 0.8821 0.8732; 0.6363 0.8934 0.6238; 0.6144 0.8921 0.3738; 0.6426 0.8875 0.1231; 0.6853 0.6405 0.8161; 0.5666 0.6616 0.5679; 0.6831 0.6561 0.3233; 0.5691 0.6560 0.0700; 0.6010 0.3793 0.8851; 0.6441 0.3985 0.6371; 0.6162 0.3921 0.3816; 0.6370 0.3918 0.1299; 0.6794 0.1523 0.8244; 0.5694 0.1614 0.5717; 0.6858 0.1584 0.3248; 0.5708 0.1531 0.0784; 0.3606 0.8567 0.8757; 0.3861 0.8577 0.6266; 0.3646 0.8553 0.3762; 0.3932 0.8575 0.1252; 0.4311 0.5905 0.8236; 0.3183 0.5929 0.5747; 0.4335 0.5887 0.3216; 0.3159 0.5898 0.0747; 0.3558 0.3583 0.8757; 0.3878 0.3587 0.6261; 0.3646 0.3569 0.3765; 0.3872 0.3532 0.1261; 0.4318 0.0914 0.8251; 0.3183 0.0911 0.5739; 0.4340 0.0913 0.3246; 0.3176 0.0884 0.0713; 0.1053 0.8987 0.8863; 0.1349 0.8929 0.6305; 0.1139 0.8915 0.3791; 0.1471 0.8798 0.1344; 0.1792 0.6603 0.8231; 0.0673 0.6589 0.5757; 0.1815 0.6543 0.3261; 0.0673 0.6523 0.0726; 0.1072 0.3905 0.8730; 0.1381 0.3915 0.6238; 0.1141 0.3902 0.3737; 0.1360 0.3827 0.1232; 0.1816 0.1603 0.8179; 0.0678 0.1578 0.5714; 0.1825 0.1570 0.3201; 0.0638 0.1394 0.0683"}}, "notes_on_the_results": {"doubts": ["In r²SCAN+rVV10 the tetragonal cell has distorted with the cell's own period, and only 67% of the Hf and Zr that could have eight bonds keep them. That can halve its permittivity."]}, "run_times": ["one phase's search with PET-MAD, and its r²SCAN+rVV10 relaxations in our DFT code, 3 runs (96 atoms): 182 to 256 s each on 4 vCPUs (AMD EPYC).", "one phase's search with PET-MAD, and its r²SCAN+rVV10 relaxations in our DFT code, 3 runs (96 atoms): 153 to 259 s each on 8 vCPUs (AMD EPYC).", "one phase's r²SCAN+rVV10 relaxations in our DFT code as a clamped film, with starts and steps from PET-MAD, 3 runs (96 atoms): 227 to 781 s each on 8 vCPUs (AMD EPYC, Intel Xeon).", "r²SCAN+rVV10 relaxations and responses to fields and strains, for 3 phases, in our DFT code (96 atoms): 3,126 s on 16 vCPUs (AMD EPYC).", "the phases relaxed again in r²SCAN, in our DFT code, with steps from PET-MAD (96 atoms): 294 s on 8 vCPUs (AMD EPYC 9755).", "r²SCAN relaxations and responses to fields and strains, for 2 phases, in our DFT code (96 atoms): 2,479 s on 16 vCPUs (Intel Xeon).", "the phases relaxed again in PBEsol, in our DFT code, with steps from PET-MAD (96 atoms): 330 s on 8 vCPUs (AMD EPYC 9755).", "PBEsol relaxations and responses to fields and strains, for 2 phases, in our DFT code (96 atoms): 848 s on 16 vCPUs (Intel Xeon).", "the phases relaxed again in LDA, in our DFT code, with steps from PET-MAD (96 atoms): 125 s on 8 vCPUs (AMD EPYC).", "LDA relaxations and responses to fields and strains, for 3 phases, in our DFT code (96 atoms): 667 s on 16 vCPUs (AMD EPYC).", "HSE06 single points in our DFT code, with a search for lower electronic states (96 atoms): 904 s on 16 vCPUs (Intel Xeon)."]}